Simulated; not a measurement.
{"material": "monolayer InSe on TaN(110)", "family": "contacts to monolayer semiconductors", "design": {"channel": "InSe", "contact": "TaN", "face": "(110)"}, "system": "monolayer InSe on TaN(110)", "channel": "InSe", "contact": "TaN", "contact_structure": "rock salt", "contact_face": "(110)", "method": "One unstrained sheet on a slab of the contact, relaxed in r²SCAN+rVV10 by our DFT code, with 0.1 eV of Gaussian smearing, from a structure that the learned potential PET-MAD had chosen and relaxed. The free sheet's HSE06 band edges, with spin–orbit shifts from r²SCAN in VASP, are placed by the electrostatic potential at the sheet's innermost atoms. The values are the cells' weighted mean.", "check_against_measurements": {"summary": "Against published spectra of 18 monolayers on clean conductors (such as those of Bruix et al.), hole barriers were 0.20 eV off (root mean square, and 0.64 at worst), and the change from one channel to another 0.13 eV off, while three monolayer transistors' electron barriers (Xing et al. and Liu et al.) were 0.16 to 0.63 eV under the calculated ones. The change from one contact to another is much less sure: in those spectra it was 0.23 eV off, no better than predicting no change (0.20), and in devices, mostly of thicker flakes that were calculated as one sheet, it was 0.34 eV off against 0.42, a gain that rests on one laboratory's series, with only 5 of 14 large calculated changes measured at half their size or more. One more measured contact gave no result, as its relaxation didn't settle. A later comparison, with one spectrum each of MoSSe, WSSe, PtTe₂, phosphorene, arsenene and PbI₂ (such as that of Sakano et al.), was worse: their hole barriers were 0.38 eV off (0.73 for phosphorene), and a change of channel 0.41 eV, against 0.73 for predicting none. Beyond those, only the dichalcogenides of Mo and W, PtSe₂, InSe and GaSe were compared. The other properties, the metallic compounds and most of the other contacts weren't.", "properties": {"electron barrier": {"bar": "missed, with an error of 0.23 eV in a change of contact in spectra, against 0.20 for predicting no change, though it met the bar in devices and, over all the spectra, for a change of channel", "least_change_taken_as_resolved": "0.45 eV"}, "hole barrier": {"bar": "missed, with an error of 0.23 eV in a change of contact in spectra, against 0.20 for predicting no change, though it met the bar in devices and, over all the spectra, for a change of channel", "least_change_taken_as_resolved": "0.45 eV"}}, "failed": {"a barrier's change between two contacts, against spectra": "an error in a change of 0.23 eV, against a bar of 0.40 and 0.20 for predicting no change, though it beat that against devices"}}, "limits": "This is an ideal, clean and static contact to an undoped sheet, unlike a metal that is evaporated straight onto one. The free sheet's edges are moved rigidly, which leaves out the contact's screening of the gap and the mixing of their states. Barriers read from transistors can be far lower. Only pure Fe, Co and Ni have spin, and no charge density wave is looked for, though a contact's free top layer can relax into one. The sheet can shift one thin slab's work function by up to about 0.3 eV.", "caution": "Some of these results are doubtful; see the notes after them.", "definitions": "The electron barrier is the sheet's conduction edge less the Fermi level, and the hole barrier the Fermi level less its valence edge. The spacing is between the two facing planes of atoms. The work of separation parts the two without letting either relax.", "free_sheet": {"structure": "GaSe type", "lattice_A": [4.007, 4.007], "ionisation_energy_eV": 6.473, "electron_affinity_eV": 4.061}, "values": {"electron_barrier_eV": 1.074, "hole_barrier_eV": 1.338, "work_function_of_slab_underside_eV": 4.347, "vacuum_level_change_on_adding_sheet_eV": 1.001, "rigid_work_of_separation_J_per_m2": 3.85, "spacing_between_outer_planes_A": 2.092}, "cells": [{"contact_thickness": "6 planes", "contact_strains": [0.0388, -0.0163], "area_A2": 111.25, "weight": 0.5, "values": {"electron_barrier_eV": 1.071, "hole_barrier_eV": 1.341, "work_function_of_slab_underside_eV": 4.496, "vacuum_level_change_on_adding_sheet_eV": 0.842, "rigid_work_of_separation_J_per_m2": 3.812, "spacing_between_outer_planes_A": 2.095}, "largest_force_eV_per_A": 0.027, "structure_from_learned_potential": {"cell_A": [[-2.004, 10.411, 0.0], [-10.018, -3.47, 0.0], [0.0, 0.0, 29.557]], "symbols": ["In", "In", "Se", "Se", "In", "In", "Se", "Se", "In", "In", "Se", "Se", "In", "In", "Se", "Se", "In", "In", "Se", "Se", "In", "In", "Se", "Se", "In", "In", "Se", "Se", "In", "In", "Se", "Se", "Ta", "Ta", "Ta", "Ta", "Ta", "Ta", "Ta", "Ta", "N", "N", "N", "N", "N", "N", "N", "N", "Ta", "Ta", "Ta", "Ta", "Ta", "Ta", "Ta", "Ta", "N", "N", "N", "N", "N", "N", "N", "N", "Ta", "Ta", "Ta", "Ta", "Ta", "Ta", "Ta", "Ta", "N", "N", "N", "N", "N", "N", "N", "N", "Ta", "Ta", "Ta", "Ta", "Ta", "Ta", "Ta", "Ta", "N", "N", "N", "N", "N", "N", "N", "N", "Ta", "Ta", "Ta", "Ta", "Ta", "Ta", "Ta", "Ta", "N", "N", "N", "N", "N", "N", "N", "N", "Ta", "Ta", "Ta", "Ta", "Ta", "Ta", "Ta", "Ta", "N", "N", "N", "N", "N", "N", "N", "N"], "positions_A": [[-16.91, 3.45, 21.098], [-15.845, 3.036, 18.495], [-16.955, 5.913, 22.103], [-16.867, 6.779, 16.682], [-19.013, 7.075, 20.9], [-18.878, 7.994, 18.218], [-18.929, 9.25, 22.458], [-19.935, 10.991, 16.6], [-12.97, 3.396, 21.064], [-11.868, 1.998, 18.782], [-12.878, 5.848, 22.085], [-12.549, 5.465, 16.681], [-14.891, 7.045, 20.894], [-14.795, 5.75, 18.249], [-14.909, 9.237, 22.378], [-15.768, 9.739, 16.655], [-16.94, 10.506, 21.225], [-17.672, 10.566, 18.46], [-16.928, 12.799, 22.557], [-15.475, 12.859, 16.616], [-8.863, 3.57, 21.237], [-9.753, 3.882, 18.545], [-8.951, 5.947, 22.44], [-7.769, 7.219, 16.665], [-10.81, 7.066, 20.892], [-10.158, 6.678, 18.082], [-10.95, 9.359, 22.217], [-11.684, 8.475, 16.673], [-13.011, 10.576, 21.142], [-13.762, 9.03, 18.561], [-12.918, 12.822, 22.514], [-11.088, 11.534, 16.67], [-5.169, -1.7, 14.643], [-9.285, -0.424, 14.629], [-0.146, 0.028, 14.642], [-4.305, 1.311, 14.637], [-8.544, 2.597, 14.646], [-3.542, 4.354, 14.64], [-7.837, 5.649, 14.637], [-2.839, 7.392, 14.66], [-1.487, 3.717, 14.548], [-5.758, 5.022, 14.536], [-6.484, 1.976, 14.551], [-10.774, 3.294, 14.57], [-5.042, 8.071, 14.568], [-10.04, 6.317, 14.554], [-2.245, 0.677, 14.591], [-7.26, -1.05, 14.582], [-5.529, 6.594, 13.208], [-7.785, -2.542, 13.194], [-10.534, 4.846, 13.208], [-2.775, -0.8, 13.203], [-7.014, 0.508, 13.175], [-2.003, 2.237, 13.189], [-6.263, 3.543, 13.184], [-1.256, 5.287, 13.202], [-9.917, -1.868, 13.118], [-4.148, 2.903, 13.124], [-4.913, -0.138, 13.116], [-9.168, 1.167, 13.113], [-3.408, 5.95, 13.12], [-8.416, 4.202, 13.126], [-2.661, 8.966, 13.115], [-7.677, 7.241, 13.115], [-3.506, 4.338, 11.642], [-7.764, 5.639, 11.642], [-8.515, 2.603, 11.642], [-2.755, 7.374, 11.642], [-5.009, -1.735, 11.642], [0.0, 0.0, 11.642], [-4.258, 1.301, 11.642], [-9.266, -0.434, 11.642], [-9.893, 6.29, 11.567], [-2.129, 0.651, 11.567], [-4.884, 8.025, 11.567], [-7.138, -1.084, 11.567], [-1.378, 3.687, 11.567], [-6.386, 1.952, 11.567], [-10.644, 3.253, 11.567], [-5.635, 4.988, 11.567], [-1.753, 2.169, 10.053], [-6.011, 3.47, 10.053], [-6.762, 0.434, 10.053], [-1.002, 5.205, 10.053], [-5.259, 6.507, 10.053], [-10.268, 4.772, 10.053], [-2.504, -0.868, 10.053], [-7.513, -2.603, 10.053], [-8.14, 4.121, 10.038], [-2.379, 8.893, 10.038], [-3.131, 5.856, 10.038], [-7.388, 7.157, 10.038], [-9.642, -1.952, 10.038], [-4.633, -0.217, 10.038], [-8.891, 1.084, 10.038], [-3.882, 2.82, 10.038], [0.0, 0.0, 8.364], [-4.258, 1.301, 8.364], [-5.009, -1.735, 8.364], [-9.266, -0.434, 8.364], [-3.506, 4.338, 8.364], [-8.515, 2.603, 8.364], [-2.755, 7.374, 8.364], [-7.764, 5.639, 8.364], [-6.386, 1.952, 8.565], [-10.644, 3.253, 8.565], [-1.378, 3.687, 8.565], [-5.635, 4.988, 8.565], [-9.893, 6.29, 8.565], [-4.884, 8.025, 8.565], [-7.138, -1.084, 8.565], [-2.129, 0.651, 8.565], [-10.268, 4.772, 7.142], [-2.504, -0.868, 7.142], [-5.259, 6.507, 7.142], [-7.513, -2.603, 7.142], [-1.753, 2.169, 7.142], [-6.762, 0.434, 7.142], [-1.002, 5.205, 7.142], [-6.011, 3.47, 7.142], [-4.633, -0.217, 7.0], [-8.891, 1.084, 7.0], [-9.642, -1.952, 7.0], [-3.882, 2.82, 7.0], [-8.14, 4.121, 7.0], [-3.131, 5.856, 7.0], [-7.388, 7.157, 7.0], [-2.379, 8.893, 7.0]]}, "structure_after_dft": {"cell_A": [[-2.004, 10.411, 0.0], [-10.018, -3.47, 0.0], [0.0, 0.0, 29.557]], "symbols": ["In", "In", "Se", "Se", "In", "In", "Se", "Se", "In", "In", "Se", "Se", "In", "In", "Se", "Se", "In", "In", "Se", "Se", "In", "In", "Se", "Se", "In", "In", "Se", "Se", "In", "In", "Se", "Se", "Ta", "Ta", "Ta", "Ta", "Ta", "Ta", "Ta", "Ta", "N", "N", "N", "N", "N", "N", "N", "N", "Ta", "Ta", "Ta", "Ta", "Ta", "Ta", "Ta", "Ta", "N", "N", "N", "N", "N", "N", "N", "N", "Ta", "Ta", "Ta", "Ta", "Ta", "Ta", "Ta", "Ta", "N", "N", "N", "N", "N", "N", "N", "N", "Ta", "Ta", "Ta", "Ta", "Ta", "Ta", "Ta", "Ta", "N", "N", "N", "N", "N", "N", "N", "N", "Ta", "Ta", "Ta", "Ta", "Ta", "Ta", "Ta", "Ta", "N", "N", "N", "N", "N", "N", "N", "N", "Ta", "Ta", "Ta", "Ta", "Ta", "Ta", "Ta", "Ta", "N", "N", "N", "N", "N", "N", "N", "N"], "positions_A": [[-17.358, 3.371, 21.079], [-16.011, 2.967, 18.598], [-17.308, 5.791, 22.205], [-16.982, 6.8, 16.668], [-19.312, 6.92, 20.943], [-19.021, 7.89, 18.296], [-19.229, 9.125, 22.485], [-19.704, 10.934, 16.676], [-13.299, 3.393, 21.051], [-12.008, 2.328, 18.72], [-13.279, 5.789, 22.186], [-12.752, 5.523, 16.738], [-15.29, 6.881, 20.876], [-15.08, 5.661, 18.293], [-15.157, 9.228, 22.09], [-15.549, 9.705, 16.763], [-17.311, 10.445, 21.318], [-17.615, 10.445, 18.442], [-17.292, 12.756, 22.504], [-15.665, 12.889, 16.587], [-9.168, 3.499, 21.322], [-9.6, 3.77, 18.562], [-9.39, 5.901, 22.418], [-7.877, 7.206, 16.647], [-11.335, 7.045, 20.88], [-10.343, 6.445, 18.242], [-11.376, 9.374, 22.14], [-11.411, 8.454, 16.69], [-13.284, 10.66, 20.774], [-13.493, 8.626, 18.567], [-13.25, 12.728, 22.459], [-11.211, 11.584, 16.665], [-5.13, -1.749, 14.62], [-9.251, -0.427, 14.614], [-0.046, 0.014, 14.689], [-4.227, 1.382, 14.676], [-8.461, 2.606, 14.655], [-3.445, 4.301, 14.667], [-7.735, 5.604, 14.68], [-2.811, 7.397, 14.669], [-1.474, 3.722, 14.501], [-5.776, 5.028, 14.477], [-6.49, 1.998, 14.5], [-10.843, 3.336, 14.537], [-5.1, 8.108, 14.527], [-10.104, 6.348, 14.505], [-2.277, 0.689, 14.528], [-7.265, -1.046, 14.5], [-5.566, 6.606, 13.155], [-7.811, -2.52, 13.106], [-10.589, 4.873, 13.126], [-2.809, -0.785, 13.123], [-7.037, 0.516, 13.146], [-2.042, 2.23, 13.123], [-6.302, 3.556, 13.091], [-1.294, 5.301, 13.163], [-9.94, -1.889, 13.236], [-4.174, 2.932, 13.203], [-4.924, -0.1, 13.257], [-9.192, 1.201, 13.205], [-3.444, 5.973, 13.227], [-8.453, 4.23, 13.232], [-2.704, 8.999, 13.218], [-7.717, 7.226, 13.206], [-3.506, 4.338, 11.753], [-7.764, 5.639, 11.753], [-8.515, 2.603, 11.753], [-2.755, 7.374, 11.753], [-5.009, -1.735, 11.753], [0.0, 0.0, 11.753], [-4.258, 1.301, 11.753], [-9.266, -0.434, 11.753], [-9.893, 6.29, 11.475], [-2.129, 0.651, 11.475], [-4.884, 8.025, 11.475], [-7.138, -1.084, 11.475], [-1.378, 3.687, 11.475], [-6.386, 1.952, 11.475], [-10.644, 3.253, 11.475], [-5.635, 4.988, 11.475], [-1.753, 2.169, 9.942], [-6.011, 3.47, 9.942], [-6.762, 0.434, 9.942], [-1.002, 5.205, 9.942], [-5.259, 6.507, 9.942], [-10.268, 4.772, 9.942], [-2.504, -0.868, 9.942], [-7.513, -2.603, 9.942], [-8.14, 4.121, 10.147], [-2.379, 8.893, 10.147], [-3.131, 5.856, 10.147], [-7.388, 7.157, 10.147], [-9.642, -1.952, 10.147], [-4.633, -0.217, 10.147], [-8.891, 1.084, 10.147], [-3.882, 2.82, 10.147], [0.0, 0.0, 8.46], [-4.258, 1.301, 8.46], [-5.009, -1.735, 8.46], [-9.266, -0.434, 8.46], [-3.506, 4.338, 8.46], [-8.515, 2.603, 8.46], [-2.755, 7.374, 8.46], [-7.764, 5.639, 8.46], [-6.386, 1.952, 8.418], [-10.644, 3.253, 8.418], [-1.378, 3.687, 8.418], [-5.635, 4.988, 8.418], [-9.893, 6.29, 8.418], [-4.884, 8.025, 8.418], [-7.138, -1.084, 8.418], [-2.129, 0.651, 8.418], [-10.268, 4.772, 7.126], [-2.504, -0.868, 7.126], [-5.259, 6.507, 7.126], [-7.513, -2.603, 7.126], [-1.753, 2.169, 7.126], [-6.762, 0.434, 7.126], [-1.002, 5.205, 7.126], [-6.011, 3.47, 7.126], [-4.633, -0.217, 7.043], [-8.891, 1.084, 7.043], [-9.642, -1.952, 7.043], [-3.882, 2.82, 7.043], [-8.14, 4.121, 7.043], [-3.131, 5.856, 7.043], [-7.388, 7.157, 7.043], [-2.379, 8.893, 7.043]]}}, {"contact_thickness": "7 planes", "contact_strains": [0.0388, -0.0163], "area_A2": 111.25, "weight": 0.5, "values": {"electron_barrier_eV": 1.078, "hole_barrier_eV": 1.334, "work_function_of_slab_underside_eV": 4.197, "vacuum_level_change_on_adding_sheet_eV": 1.16, "rigid_work_of_separation_J_per_m2": 3.888, "spacing_between_outer_planes_A": 2.089}, "largest_force_eV_per_A": 0.061, "structure_from_learned_potential": {"cell_A": [[-2.004, 10.411, 0.0], [-10.018, -3.47, 0.0], [0.0, 0.0, 31.13]], "symbols": ["In", "In", "Se", "Se", "In", "In", "Se", "Se", "In", "In", "Se", "Se", "In", "In", "Se", "Se", "In", "In", "Se", "Se", "In", "In", "Se", "Se", "In", "In", "Se", "Se", "In", "In", "Se", "Se", "Ta", "Ta", "Ta", "Ta", "Ta", "Ta", "Ta", "Ta", "N", "N", "N", "N", "N", "N", "N", "N", "Ta", "Ta", "Ta", "Ta", "Ta", "Ta", "Ta", "Ta", "N", "N", "N", "N", "N", "N", "N", "N", "Ta", "Ta", "Ta", "Ta", "Ta", "Ta", "Ta", "Ta", "N", "N", "N", "N", "N", "N", "N", "N", "Ta", "Ta", "Ta", "Ta", "Ta", "Ta", "Ta", "Ta", "N", "N", "N", "N", "N", "N", "N", "N", "Ta", "Ta", "Ta", "Ta", "Ta", "Ta", "Ta", "Ta", "N", "N", "N", "N", "N", "N", "N", "N", "Ta", "Ta", "Ta", "Ta", "Ta", "Ta", "Ta", "Ta", "N", "N", "N", "N", "N", "N", "N", "N", "Ta", "Ta", "Ta", "Ta", "Ta", "Ta", "Ta", "Ta", "N", "N", "N", "N", "N", "N", "N", "N"], "positions_A": [[-16.898, 3.453, 22.681], [-15.719, 3.008, 20.117], [-16.922, 5.881, 23.779], [-16.744, 6.743, 18.251], [-18.956, 7.035, 22.538], [-18.73, 7.881, 19.841], [-18.916, 9.231, 24.071], [-19.762, 10.94, 18.206], [-12.952, 3.41, 22.632], [-11.773, 2.067, 20.353], [-12.836, 5.842, 23.696], [-12.542, 5.482, 18.301], [-14.878, 7.02, 22.54], [-14.747, 5.763, 19.91], [-14.883, 9.268, 23.915], [-15.694, 9.743, 18.228], [-16.96, 10.504, 22.823], [-17.607, 10.503, 20.042], [-16.902, 12.798, 24.13], [-15.392, 12.86, 18.211], [-8.84, 3.556, 22.824], [-9.621, 3.877, 20.106], [-8.94, 5.938, 24.015], [-7.636, 7.169, 18.245], [-10.794, 7.059, 22.455], [-10.054, 6.652, 19.672], [-10.963, 9.356, 23.77], [-11.568, 8.443, 18.245], [-12.991, 10.608, 22.654], [-13.657, 8.967, 20.123], [-12.904, 12.823, 24.085], [-10.913, 11.491, 18.275], [-5.078, -1.751, 16.22], [-9.132, -0.444, 16.224], [-0.171, 0.016, 16.24], [-4.239, 1.319, 16.22], [-8.316, 2.517, 16.248], [-3.627, 4.382, 16.218], [-7.609, 5.596, 16.225], [-2.958, 7.468, 16.27], [-1.375, 3.685, 16.135], [-5.619, 4.99, 16.266], [-6.309, 1.911, 16.235], [-10.646, 3.258, 16.151], [-4.979, 8.063, 16.253], [-9.915, 6.295, 16.136], [-2.176, 0.657, 16.255], [-7.115, -1.078, 16.243], [-5.267, 6.518, 14.82], [-7.551, -2.595, 14.848], [-10.29, 4.772, 14.921], [-2.482, -0.869, 14.819], [-6.816, 0.442, 14.804], [-1.721, 2.163, 14.843], [-5.996, 3.47, 14.812], [-0.972, 5.211, 14.906], [-9.647, -1.956, 14.633], [-3.853, 2.818, 14.583], [-4.646, -0.211, 14.614], [-8.934, 1.11, 14.607], [-3.106, 5.87, 14.64], [-8.165, 4.125, 14.637], [-2.356, 8.872, 14.613], [-7.42, 7.154, 14.59], [-3.506, 4.338, 13.058], [-7.764, 5.639, 13.058], [-8.515, 2.603, 13.058], [-2.755, 7.374, 13.058], [-5.009, -1.735, 13.058], [0.0, 0.0, 13.058], [-4.258, 1.301, 13.058], [-9.266, -0.434, 13.058], [-9.893, 6.29, 13.274], [-2.129, 0.651, 13.274], [-4.884, 8.025, 13.274], [-7.138, -1.084, 13.274], [-1.378, 3.687, 13.274], [-6.386, 1.952, 13.274], [-10.644, 3.253, 13.274], [-5.635, 4.988, 13.274], [-1.753, 2.169, 11.74], [-6.011, 3.47, 11.74], [-6.762, 0.434, 11.74], [-1.002, 5.205, 11.74], [-5.259, 6.507, 11.74], [-10.268, 4.772, 11.74], [-2.504, -0.868, 11.74], [-7.513, -2.603, 11.74], [-8.14, 4.121, 11.481], [-2.379, 8.893, 11.481], [-3.131, 5.856, 11.481], [-7.388, 7.157, 11.481], [-9.642, -1.952, 11.481], [-4.633, -0.217, 11.481], [-8.891, 1.084, 11.481], [-3.882, 2.82, 11.481], [0.0, 0.0, 9.984], [-4.258, 1.301, 9.984], [-5.009, -1.735, 9.984], [-9.266, -0.434, 9.984], [-3.506, 4.338, 9.984], [-8.515, 2.603, 9.984], [-2.755, 7.374, 9.984], [-7.764, 5.639, 9.984], [-6.386, 1.952, 10.091], [-10.644, 3.253, 10.091], [-1.378, 3.687, 10.091], [-5.635, 4.988, 10.091], [-9.893, 6.29, 10.091], [-4.884, 8.025, 10.091], [-7.138, -1.084, 10.091], [-2.129, 0.651, 10.091], [-10.268, 4.772, 8.387], [-2.504, -0.868, 8.387], [-5.259, 6.507, 8.387], [-7.513, -2.603, 8.387], [-1.753, 2.169, 8.387], [-6.762, 0.434, 8.387], [-1.002, 5.205, 8.387], [-6.011, 3.47, 8.387], [-4.633, -0.217, 8.521], [-8.891, 1.084, 8.521], [-9.642, -1.952, 8.521], [-3.882, 2.82, 8.521], [-8.14, 4.121, 8.521], [-3.131, 5.856, 8.521], [-7.388, 7.157, 8.521], [-2.379, 8.893, 8.521], [-8.515, 2.603, 7.12], [-2.755, 7.374, 7.12], [-3.506, 4.338, 7.12], [-7.764, 5.639, 7.12], [0.0, 0.0, 7.12], [-5.009, -1.735, 7.12], [-9.266, -0.434, 7.12], [-4.258, 1.301, 7.12], [-4.884, 8.025, 7.0], [-7.138, -1.084, 7.0], [-9.893, 6.29, 7.0], [-2.129, 0.651, 7.0], [-6.386, 1.952, 7.0], [-1.378, 3.687, 7.0], [-5.635, 4.988, 7.0], [-10.644, 3.253, 7.0]]}, "structure_after_dft": {"cell_A": [[-2.004, 10.411, 0.0], [-10.018, -3.47, 0.0], [0.0, 0.0, 31.13]], "symbols": ["In", "In", "Se", "Se", "In", "In", "Se", "Se", "In", "In", "Se", "Se", "In", "In", "Se", "Se", "In", "In", "Se", "Se", "In", "In", "Se", "Se", "In", "In", "Se", "Se", "In", "In", "Se", "Se", "Ta", "Ta", "Ta", "Ta", "Ta", "Ta", "Ta", "Ta", "N", "N", "N", "N", "N", "N", "N", "N", "Ta", "Ta", "Ta", "Ta", "Ta", "Ta", "Ta", "Ta", "N", "N", "N", "N", "N", "N", "N", "N", "Ta", "Ta", "Ta", "Ta", "Ta", "Ta", "Ta", "Ta", "N", "N", "N", "N", "N", "N", "N", "N", "Ta", "Ta", "Ta", "Ta", "Ta", "Ta", "Ta", "Ta", "N", "N", "N", "N", "N", "N", "N", "N", "Ta", "Ta", "Ta", "Ta", "Ta", "Ta", "Ta", "Ta", "N", "N", "N", "N", "N", "N", "N", "N", "Ta", "Ta", "Ta", "Ta", "Ta", "Ta", "Ta", "Ta", "N", "N", "N", "N", "N", "N", "N", "N", "Ta", "Ta", "Ta", "Ta", "Ta", "Ta", "Ta", "Ta", "N", "N", "N", "N", "N", "N", "N", "N"], "positions_A": [[-17.293, 3.453, 22.677], [-15.836, 2.935, 20.248], [-17.219, 5.861, 23.846], [-16.892, 6.791, 18.228], [-19.21, 6.968, 22.542], [-18.898, 7.83, 19.865], [-19.16, 9.214, 24.028], [-19.678, 10.943, 18.224], [-13.203, 3.444, 22.57], [-11.851, 2.326, 20.27], [-13.17, 5.857, 23.69], [-12.754, 5.578, 18.48], [-15.231, 6.978, 22.496], [-15.1, 5.698, 19.966], [-15.075, 9.319, 23.7], [-15.522, 9.686, 18.32], [-17.223, 10.536, 22.904], [-17.6, 10.402, 20.016], [-17.193, 12.85, 24.073], [-15.55, 12.845, 18.195], [-9.1, 3.61, 22.874], [-9.56, 3.923, 20.121], [-9.3, 5.978, 24.058], [-7.698, 7.199, 18.251], [-11.188, 7.154, 22.488], [-10.109, 6.656, 19.864], [-11.288, 9.47, 23.761], [-11.409, 8.435, 18.232], [-13.192, 10.731, 22.381], [-13.425, 8.683, 20.158], [-13.169, 12.824, 24.032], [-11.058, 11.528, 18.241], [-5.22, -1.727, 16.188], [-9.129, -0.44, 16.157], [-0.215, -0.052, 16.327], [-4.145, 1.358, 16.212], [-8.341, 2.519, 16.236], [-3.412, 4.236, 16.234], [-7.752, 5.653, 16.261], [-2.94, 7.625, 16.435], [-1.369, 3.692, 16.078], [-5.694, 4.995, 16.064], [-6.354, 1.958, 16.09], [-10.778, 3.277, 16.121], [-4.957, 8.027, 16.081], [-9.943, 6.302, 16.086], [-2.154, 0.663, 16.189], [-7.165, -1.07, 16.163], [-5.176, 6.432, 14.765], [-7.37, -2.638, 14.718], [-10.323, 4.738, 14.938], [-2.366, -0.893, 14.715], [-6.954, 0.488, 14.704], [-1.957, 2.202, 14.708], [-6.274, 3.544, 14.664], [-1.251, 5.248, 14.735], [-9.663, -1.996, 14.755], [-4.114, 2.907, 14.714], [-4.665, -0.191, 14.743], [-9.116, 1.183, 14.718], [-3.202, 5.973, 14.909], [-8.336, 4.176, 14.8], [-2.306, 8.851, 14.724], [-7.263, 7.085, 14.737], [-3.506, 4.338, 13.279], [-7.764, 5.639, 13.279], [-8.515, 2.603, 13.279], [-2.755, 7.374, 13.279], [-5.009, -1.735, 13.279], [0.0, 0.0, 13.279], [-4.258, 1.301, 13.279], [-9.266, -0.434, 13.279], [-9.893, 6.29, 13.131], [-2.129, 0.651, 13.131], [-4.884, 8.025, 13.131], [-7.138, -1.084, 13.131], [-1.378, 3.687, 13.131], [-6.386, 1.952, 13.131], [-10.644, 3.253, 13.131], [-5.635, 4.988, 13.131], [-1.753, 2.169, 11.529], [-6.011, 3.47, 11.529], [-6.762, 0.434, 11.529], [-1.002, 5.205, 11.529], [-5.259, 6.507, 11.529], [-10.268, 4.772, 11.529], [-2.504, -0.868, 11.529], [-7.513, -2.603, 11.529], [-8.14, 4.121, 11.724], [-2.379, 8.893, 11.724], [-3.131, 5.856, 11.724], [-7.388, 7.157, 11.724], [-9.642, -1.952, 11.724], [-4.633, -0.217, 11.724], [-8.891, 1.084, 11.724], [-3.882, 2.82, 11.724], [0.0, 0.0, 10.201], [-4.258, 1.301, 10.201], [-5.009, -1.735, 10.201], [-9.266, -0.434, 10.201], [-3.506, 4.338, 10.201], [-8.515, 2.603, 10.201], [-2.755, 7.374, 10.201], [-7.764, 5.639, 10.201], [-6.386, 1.952, 9.941], [-10.644, 3.253, 9.941], [-1.378, 3.687, 9.941], [-5.635, 4.988, 9.941], [-9.893, 6.29, 9.941], [-4.884, 8.025, 9.941], [-7.138, -1.084, 9.941], [-2.129, 0.651, 9.941], [-10.268, 4.772, 8.317], [-2.504, -0.868, 8.317], [-5.259, 6.507, 8.317], [-7.513, -2.603, 8.317], [-1.753, 2.169, 8.317], [-6.762, 0.434, 8.317], [-1.002, 5.205, 8.317], [-6.011, 3.47, 8.317], [-4.633, -0.217, 8.619], [-8.891, 1.084, 8.619], [-9.642, -1.952, 8.619], [-3.882, 2.82, 8.619], [-8.14, 4.121, 8.619], [-3.131, 5.856, 8.619], [-7.388, 7.157, 8.619], [-2.379, 8.893, 8.619], [-8.515, 2.603, 7.176], [-2.755, 7.374, 7.176], [-3.506, 4.338, 7.176], [-7.764, 5.639, 7.176], [0.0, 0.0, 7.176], [-5.009, -1.735, 7.176], [-9.266, -0.434, 7.176], [-4.258, 1.301, 7.176], [-4.884, 8.025, 6.948], [-7.138, -1.084, 6.948], [-9.893, 6.29, 6.948], [-2.129, 0.651, 6.948], [-6.386, 1.952, 6.948], [-1.378, 3.687, 6.948], [-5.635, 4.988, 6.948], [-10.644, 3.253, 6.948]]}}], "notes_on_the_results": {"notes": ["a bond in the sheet has changed by over 10%, so the barriers only say where the free sheet's edges would lie"]}, "run_times": ["starting structure from the learned potential PET-MAD, 2 runs (128 to 144 atoms): 126 to 211 s each on 16 vCPUs (AMD EPYC).", "r²SCAN+rVV10 relaxation in our DFT code, 3 runs (128 to 144 atoms): 1,817 to 2,903 s each on 60 vCPUs (AMD EPYC, Intel Xeon).", "r²SCAN+rVV10 single point in our DFT code, 2 runs (128 to 144 atoms): 188 to 235 s each on 60 vCPUs (Intel Xeon).", "r²SCAN+rVV10 single points on the whole and its two parts in our DFT code, 2 runs (128 to 144 atoms): 212 to 273 s each on 60 vCPUs (AMD EPYC, Intel Xeon)."]}